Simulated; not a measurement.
{"formula": "NbMo2Ge6", "space_group": "C222", "property": "relaxed structure and formation energy", "method": {"name": "r²SCAN", "program": "dft", "known_error": "On alloys and other crystals with few anions or none in our tests, it missed measured formation enthalpies by 0.05 eV per atom and volumes by 1.5% on average. Its competing phases and elements may have used any of our builds. Put on one zero, their energies agreed within 0.13 meV per atom in nine of ten, but about one magnetic run in fifty ended in another state."}, "notes": ["A learned potential took the relaxation's first steps, and DFT finished it. No distortion of lower symmetry was looked for, except any that an order of spins or orbitals brings, so the crystal may be unstable against one.", "The hull is built from a list of measured and predicted phases of these elements, in the same method. Most of those were relaxed by a learned potential and then loosely by DFT, which in a few left the potential's cell as it was.", "In our tests the cohesive energies of 22 transition metals missed by 0.4 eV per atom on average, and a compound carries its elements' errors in proportion.", "The states at the Fermi level are averaged over about 0.1 eV.", "A label such as Ge1 counts that element's sites, in the structure's order.", "The formation energy is relative to bcc Nb, bcc Mo and diamond Ge.", "Our list of phases has no other structure of this formula, so none was compared."], "structure": {"cell": {"a": 4.896, "b": 8.422, "c": 6.728}, "sites": [["Nb", "2a", 0, 0, 0], ["Mo", "4k", 0.25, 0.25, 0.6655], ["Ge", "4g", 0, 0.3343, 0], ["Ge", "8l", 0.2473, 0.4166, 0.3352]], "relaxed_in": "r²SCAN", "before_relaxation": {"source": "a calculated one from the Alexandria database", "space_group": "C222", "cell": {"a": 4.933, "b": 8.488, "c": 6.783}, "sites": [["Nb", "2a", 0, 0, 0], ["Mo", "4k", 0.25, 0.25, 0.6655], ["Ge", "4g", 0, 0.334, 0], ["Ge", "8l", 0.2477, 0.4164, 0.3352]]}}, "values": {"formation_energy_eV_per_atom": -0.136, "energy_above_hull_meV_per_atom": 70, "cohesive_energy_eV_per_atom": 4.69, "band_gap_eV": 0.0, "states_at_fermi_level_per_eV_per_atom": 0.39, "unenhanced_sommerfeld_coefficient_mJ_per_K2_per_mol_of_atoms": 0.92, "density_g_per_cm3": 8.63, "volume_Å3_per_atom": 15.41, "magnetic_order": "none", "dimensions_of_bonding": 3, "is_polar": false, "nearest_neighbours_Å": {"Ge–Ge": 2.63, "Mo–Ge": 2.63, "Nb–Ge": 2.67}, "neighbours": {"Nb": "10 Ge (4 at 2.67 and 6 at 2.82 Å) and 4 Mo at 3.32 Å", "Mo": "10 Ge at 2.63 to 2.83 Å, 2 Mo at 3.31 Å and 2 Nb at 3.32 Å", "Ge1": "5 Ge (2 at 2.65, 1 at 2.79 and 2 at 2.83 Å), 2 Mo at 2.66 Å and 3 Nb at 2.82 Å", "Ge2": "5 Ge at 2.63 to 2.85 Å, 4 Mo (1 at 2.63, 2 at 2.81 and 1 at 2.83 Å) and 1 Nb at 2.67 Å"}, "lowest_mixture_of_other_formulas": [{"formula": "MoGe2", "space_group": "Pnma", "share_of_atoms": 0.667, "formation_energy_eV_per_atom": -0.144, "structure_is_from": "the Materials Project"}, {"formula": "NbGe2", "space_group": "P6_222", "share_of_atoms": 0.333, "formation_energy_eV_per_atom": -0.329, "structure_is_from": "the Materials Project"}], "energy_above_that_mixture_meV_per_atom": 70}, "notes_on_the_results": {"notes": ["No lower state came from starting with parallel or opposed spins. The first, coarse run had moments, which died in the relaxation."]}, "run_times": {"relaxation_and_ground_state": ["The learned potential PET-MAD, first guess at the structure, which DFT may not use (9 atoms): 14 s on 4 vCPUs (AMD EPYC).", "r²SCAN single point, 7 runs (9 atoms): from 12 s (240 k-points, light settings) to 31 s (600 k-points) on 4 vCPUs (AMD EPYC), summing to 2.6 min.", "r²SCAN single point, 5 runs (spin-polarised, light settings): from 11 s to 25 s (both of those: 18 atoms, 144 k-points) on 16 vCPUs (AMD EPYC), summing to 90 s.", "r²SCAN relaxation, 2 runs (9 atoms, 288 k-points, spin-polarised, 6 steps): 24 to 28 s each on 16 vCPUs (AMD EPYC).", "r²SCAN single point with band energies (9 atoms, 320 k-points, bands at 270 k-points): 15 s on 16 vCPUs (AMD EPYC).", "Together these used 53 vCPU-minutes."]}}